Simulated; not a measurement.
{"formula": "ZrCuGaAl", "space_group": "Pmmm", "property": "electric field gradients and quadrupole couplings", "method": {"name": "r²SCAN", "program": "dft", "known_error": "In our tests on 74 crystals, 83 quadrupole couplings of various elements lay typically 10% from the measured ones, and within 25% four times in five, though small ones can be far off."}, "notes": ["The gradients are for atoms at rest. Vzz is the tensor's principal value of largest size. A coupling is the size of eQVzz/h, for the isotope's tabulated quadrupole moment Q (Stone, IAEA, INDC(NDS)-0833, 2021)."], "caution": "Some of these results are doubtful; see the notes after them.", "values": {"sites": {"Zr": {"Vzz_1e21_V_per_m2": 2.13, "asymmetry": 0.65, "isotope": "91Zr", "quadrupole_coupling_size_MHz": 9.08, "highest_NQR_line_MHz": 2.55}, "Cu": {"Vzz_1e21_V_per_m2": 3.08, "asymmetry": 0.36, "Vzz_axis": "along a", "isotope": "63Cu", "quadrupole_coupling_size_MHz": 16.4, "highest_NQR_line_MHz": 8.36}, "Ga": {"Vzz_1e21_V_per_m2": 8.67, "asymmetry": 0.1, "isotope": "69Ga", "quadrupole_coupling_size_MHz": 35.8, "highest_NQR_line_MHz": 18.0}, "Al": {"Vzz_1e21_V_per_m2": 2.8, "asymmetry": 0.41, "isotope": "27Al", "quadrupole_coupling_size_MHz": 9.92, "highest_NQR_line_MHz": 2.88}}}, "structure": {"cell": {"a": 3.968, "b": 3.968, "c": 4.082}, "sites": [["Zr", "1a", 0, 0, 0], ["Cu", "1g", 0, 0.5, 0.5], ["Ga", "1f", 0.5, 0.5, 0], ["Al", "1d", 0.5, 0, 0.5]], "relaxed_in": "r²SCAN", "starting_structure": "a calculated one from the Alexandria database"}, "ground_state": {"method": "r²SCAN", "program": "dft", "energy_above_hull_meV_per_atom": 64, "magnetic_order": "none"}, "notes_on_the_results": {"notes": ["By Löwdin's projections, Cu's d orbitals hold 9.68 electrons, and dxy + dx²−y² − (dxz + dyz)/2 − dz² is −0.02, with z along the axis of Vzz. These counts move charge from anions to cations, so they compare only between sites with like neighbours, and to about 0.03 electron. A positive imbalance makes Vzz more positive, but uneven p orbitals, which aren't counted, often outweigh it.", "At Zr, Ga and Al, a coarser mesh of k-points may change the gradient by up to a quarter, or by 0.04 × 10²¹ V/m² where it is small."]}, "run_times": {"this_property": ["r²SCAN single point with electric field gradients, 2 runs (4 atoms): 13 s (6,144 k-points) and 25 s (15,200 k-points) on 16 vCPUs (AMD EPYC).", "r²SCAN single point (4 atoms, 3,168 k-points): 30 s on 4 vCPUs (AMD EPYC).", "Together these used 12 vCPU-minutes."]}}